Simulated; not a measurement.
{"formula": "BaIr3Zn2", "space_group": "P6/mmm", "property": "relaxed structure and formation energy", "method": {"name": "r²SCAN", "program": "dft", "known_error": "On alloys and other crystals with few anions or none in our tests, it missed measured formation enthalpies by 0.05 eV per atom and volumes by 1.5% on average. Its competing phases and elements may have used any of our builds. Put on one zero, their energies agreed within 0.13 meV per atom in nine of ten, but about one magnetic run in fifty ended in another state."}, "notes": ["A learned potential took the relaxation's first steps, and DFT finished it. No distortion of lower symmetry was looked for, except any that an order of spins or orbitals brings, so the crystal may be unstable against one.", "The values with spin–orbit coupling rest on a further run, with no atom moved and the spins started along c. All the others leave it out.", "The hull is built from a list of measured and predicted phases of these elements, in the same method. Most of those were relaxed by a learned potential and then loosely by DFT, which in a few left the potential's cell as it was.", "In our tests the cohesive energies of 22 transition metals missed by 0.4 eV per atom on average, and a compound carries its elements' errors in proportion.", "The states at the Fermi level are averaged over about 0.1 eV.", "The formation energy is relative to bcc Ba, fcc Ir and hcp Zn.", "Our list of phases has no other structure of this formula, so none was compared."], "caution": "Some of these results are doubtful; see the notes after them.", "structure": {"cell": {"a": 5.549, "c": 4.071}, "sites": [["Ba", "1a", 0, 0, 0], ["Ir", "3g", 0.5, 0, 0.5], ["Zn", "2c", "1/3", "2/3", 0]], "relaxed_in": "r²SCAN", "before_relaxation": {"source": "a calculated one from the Alexandria database", "space_group": "P6/mmm", "cell": {"a": 5.595, "c": 4.13}, "sites": [["Ba", "1a", 0, 0, 0], ["Ir", "3g", 0.5, 0, 0.5], ["Zn", "2c", "1/3", "2/3", 0]]}}, "values": {"formation_energy_eV_per_atom": -0.243, "energy_above_hull_meV_per_atom": 86, "cohesive_energy_eV_per_atom": 4.63, "band_gap_eV": 0.0, "states_at_fermi_level_per_eV_per_atom": 0.88, "unenhanced_sommerfeld_coefficient_mJ_per_K2_per_mol_of_atoms": 2.08, "density_g_per_cm3": 12.92, "volume_Å3_per_atom": 18.1, "magnetic_order": "ferromagnetic", "kind_of_order_is_decided_in_this_method": true, "net_moment_μB_per_formula_unit": 0.77, "formation_energy_with_spin_orbit_eV_per_atom": -0.252, "band_gap_with_spin_orbit_eV": 0.0, "dimensions_of_bonding": 3, "is_polar": false, "nearest_neighbours_Å": {"Ir–Zn": 2.59, "Ba–Zn": 3.2}, "neighbours": {"Ba": "6 Zn at 3.20 Å, 12 Ir at 3.44 Å and 2 Ba at 4.07 Å", "Ir": "4 Zn at 2.59 Å, 4 Ir at 2.77 Å and 4 Ba at 3.44 Å [icosahedron]", "Zn": "6 Ir at 2.59 Å, 3 Ba at 3.20 Å and 3 Zn at 3.20 Å"}, "lowest_mixture_of_other_formulas": [{"formula": "BaIr2", "space_group": "P4_332", "share_of_atoms": 0.5, "formation_energy_eV_per_atom": -0.362, "structure_is_by_analogy": true}, {"formula": "Ir4Zn9", "space_group": "I4/mmm", "share_of_atoms": 0.433, "formation_energy_eV_per_atom": -0.305, "structure_is_from": "our own calculations"}, {"formula": "IrZn", "space_group": "C2/m", "share_of_atoms": 0.067, "formation_energy_eV_per_atom": -0.24, "structure_is_from": "OQMD"}], "energy_above_that_mixture_meV_per_atom": 86}, "notes_on_the_results": {"notes": ["DFT often gives a metal weak moments that the real one lacks, so this one's may not be real.", "Its states at the Fermi level have no value with spin–orbit coupling, since the ground state and the further runs with it and without it don't all have the same net moment, which may or may not be the coupling's doing.", "The moments vanish in a run with spin–orbit coupling, so the magnetic order that is given may exist only without it."]}, "run_times": {"relaxation_and_ground_state": ["The learned potential PET-MAD, first guess at the structure, which DFT may not use (6 atoms): 10 s on 4 vCPUs (AMD EPYC).", "r²SCAN single point, 8 runs: from 8 s (6 atoms, 96 k-points, spin-polarised) to 23 s (6 atoms, 972 k-points, spin-polarised) on 4 vCPUs (AMD EPYC), summing to 2.0 min.", "r²SCAN single point, 3 runs (12 atoms, spin-polarised, light settings): from 10 s to 18 s (both of those: 240 k-points) on 16 vCPUs (AMD EPYC), summing to 40 s.", "r²SCAN relaxation, 2 runs (6 atoms, spin-polarised, 4 steps): 7 s (441 k-points) and 15 s (972 k-points) on 16 vCPUs (AMD EPYC).", "r²SCAN single point with band energies (6 atoms, 972 k-points, bands at 171 k-points, spin-polarised): 12 s on 16 vCPUs (AMD EPYC).", "r²SCAN single point with density of states (6 atoms, 189 k-points, 1,512-point k-mesh for the density of states, spin-polarised): 19 s on 4 vCPUs (AMD EPYC).", "r²SCAN+SOC single point with density of states, 2 runs (6 atoms, 189 k-points, 1,512-point k-mesh for the density of states): 18 to 19 s each on 16 vCPUs (AMD EPYC).", "r²SCAN+SOC single point with density of states (6 atoms, 189 k-points, 1,512-point k-mesh for the density of states): 73 s on 16 vCPUs (AMD EPYC).", "Together these used 59 vCPU-minutes."]}}